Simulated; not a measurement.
{"formula": "Fe2PdO5", "space_group": "C2/c", "property": "relaxed structure and formation energy", "method": {"name": "r²SCAN+U (U = 2.5 eV on Fe)", "program": "dft", "known_error": "On oxides and halides with a U in our tests, it missed measured formation enthalpies by 0.03 eV per atom and volumes by 1% on average. Its competing phases and elements may have used any of our builds. Put on one zero, their energies agreed within 0.13 meV per atom in nine of ten, but about one magnetic run in fifty ended in another state."}, "notes": ["A learned potential took the relaxation's first steps, and DFT finished it. No distortion of lower symmetry was looked for, except any that an order of spins or orbitals brings, so the crystal may be unstable against one.", "The hull is built from a list of measured and predicted phases of these elements, in the same method. Most of those were relaxed by a learned potential and then loosely by DFT, which in a few left the potential's cell as it was.", "The energies of the metals with a U, and of O₂, F₂ and Cl₂, each have a shift that is fitted to measured formation enthalpies.", "A label such as O1 counts that element's sites, in the structure's order.", "The formation energy is relative to Fe's fitted energy, fcc Pd (ferromagnetic in r²SCAN, unlike the real metal; the moments lower that metal by about 10 meV per Pd atom) and O₂'s fitted energy.", "Our list of phases has no other structure of this formula, so none was compared.", "Its gap is called direct or indirect in the zone of the magnetic cell, which is twice as large as the crystal's primitive cell and folds its bands.", "In our tests on oxides, the gap in r²SCAN with a U missed measured ones by 0.5 eV on average, and was about as often too wide as too narrow.", "r²SCAN+U can choose the wrong magnetic order, or give one to a crystal that really has none."], "values": {"formation_energy_eV_per_atom": -1.265, "energy_above_hull_meV_per_atom": 4, "band_gap_eV": 0.9, "gap_is_direct": false, "least_direct_gap_eV": 1.03, "density_g_per_cm3": 5.84, "volume_Å3_per_atom": 10.6, "magnetic_order": "antiferromagnetic", "kind_of_order_is_decided_in_this_method": true, "net_moment_μB_per_formula_unit": 0.0, "dimensions_of_bonding": 3, "is_polar": false, "nearest_neighbours_Å": {"Fe–O": 1.89, "Pd–O": 1.98}, "neighbours": {"Fe": "6 O at 1.89 to 2.26 Å [FeO₆ octahedron, uneven bonds, angles 75 to 108°]", "Pd": "6 O (2 at 1.98, 2 at 2.01 and 2 at 2.02 Å) [PdO₆ octahedron, angles 81 to 99°]", "O1": "2 Pd at 2.02 Å and 2 Fe at 2.16 Å", "O2": "3 Fe (1 at 1.99, 1 at 2.00 and 1 at 2.26 Å) and 1 Pd at 2.01 Å", "O3": "2 Fe at 1.89 and 1.92 Å and 1 Pd at 1.98 Å"}, "shortest_distances_of_other_pairs_Å": {"Fe–Fe": 2.9, "Fe–Pd": 3.02, "Pd–Pd": 3.5}, "lowest_mixture_of_other_formulas": [{"formula": "Fe2O3", "space_group": "R-3c", "share_of_atoms": 0.625, "formation_energy_eV_per_atom": -1.703, "structure_is_from": "the Materials Project"}, {"formula": "PdO2", "space_group": "Pnnm", "share_of_atoms": 0.375, "formation_energy_eV_per_atom": -0.547, "structure_is_by_analogy": true}], "energy_above_that_mixture_meV_per_atom": 4}, "structure": {"cell": {"a": 10.196, "b": 5.107, "c": 6.991, "beta": 111.29}, "sites": [["Fe", "8f", 0.1363, 0.4888, 0.2291], ["Pd", "4a", 0, 0, 0], ["O", "4e", 0, 0.8035, 0.25], ["O", "8f", 0.0824, 0.3408, 0.4529], ["O", "8f", 0.1876, 0.1559, 0.151]], "relaxed_in": "r²SCAN+U (U = 2.5 eV on Fe)", "before_relaxation": {"source": "a calculated one from the Open Quantum Materials Database", "space_group": "C2/c", "cell": {"a": 10.216, "b": 5.126, "c": 6.973, "beta": 111.1}, "sites": [["Fe", "8f", 0.1353, 0.4911, 0.2281], ["Pd", "4a", 0, 0, 0], ["O", "4e", 0, 0.7996, 0.25], ["O", "8f", 0.0833, 0.3394, 0.4518], ["O", "8f", 0.188, 0.1586, 0.1483]]}}, "notes_on_the_results": {"notes": ["Through its 6 O, Fe shares a face with 1 Fe, edges with 1 Fe and 2 Pd, and corners with 4 Fe (Fe–O–Fe 122 to 126°) and 3 Pd. Through its 6 O, Pd shares edges with 4 Fe, and corners with 6 Fe and 2 Pd (Pd–O–Pd 120°).", "The relaxed crystal is itself among the listed phases, one from OQMD.", "Occupations of the d shells' natural orbitals, out of 1 for each spin, with U = 2.5 eV on Fe: Fe, majority 0.99 × 3, 0.98 × 2 and minority 0.26, 0.25, 0.14, 0.10, 0.09."]}, "run_times": {"relaxation_and_ground_state": ["The learned potential PET-OMat, first guess at the structure, which DFT may not use (16 atoms): 12 s on 4 vCPUs (AMD EPYC).", "r²SCAN+U single point, 3 runs (16 atoms): from 12 s (120 k-points, light settings) to 19 s (60 k-points, spin-polarised) on 4 vCPUs (AMD EPYC), summing to 49 s.", "r²SCAN+U single point, 14 runs (spin-polarised): from 9 s (16 atoms, 120 k-points, light settings) to 38 s (32 atoms, 120 k-points) on 16 vCPUs (AMD EPYC), summing to 3.6 min.", "r²SCAN+U relaxation, 2 runs (spin-polarised): 19 s (16 atoms, 108 k-points, 6 steps) and 34 s (32 atoms, 48 k-points, 5 steps) on 16 vCPUs (AMD EPYC).", "r²SCAN+U single point with band energies, 3 runs (32 atoms, 120 k-points, spin-polarised): from 42 s (bands at 44 k-points) to 67 s (bands at 128 k-points) on 16 vCPUs (AMD EPYC), summing to 2.7 min.", "Together these used 2.0 vCPU-hours."]}}